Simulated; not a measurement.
{"step": "SiH3N(C(CH3)(NCH3))(CH3)* → SiH2N(C(CH3)(NCH3))(CH3)* + H*", "face": "Ru(10-11)", "about": "Part of a network of reactions for the thermal atomic layer deposition of Ru on itself. The slab was cut from the crystal at rev-vdW-DF2's lattice (a = 2.711, c = 4.276 Å), and is 6.5 Å thick, with its lowest 50% of atoms held. In rev-vdW-DF2 its surface energy is 10% above that of the lowest face that was tried, (0001). In rev-vdW-DF2's tests of this slab with Cl, CO and an adatom, a finer k-mesh than the energies' moved an energy of adsorption by up to 0.02 eV (1.0%), a wider cell (where the site was the same) by 0.008 eV (0.4%), and more held layers by 0.09 eV (4.8%), where the percentages are of those energies' mean size.", "method": "Plane-wave PAW DFT in our DFT code. rev-vdW-DF2 made the structures and vibrations, from starts that learned potentials proposed, and r²SCAN+rVV10, optB88-vdW and RPBE are single points on those structures. optB88-vdW is close kin to rev-vdW-DF2, so their agreement shows little, and RPBE has no dispersion, so it binds large fragments too weakly. A star marks what is adsorbed. Each fragment is alone in its cell on a clean face, where a film that grows is crowded and rough. Energies are electronic, with no zero-point energy unless they say so. The slab is Ru56, with its lowest 28 atoms held, in a cell of 0.93 nm² by 27.5 Å, with a dipole correction. Its k-mesh is 2×2 shifted for structures and 3×3 for energies, which are extrapolated from a Gaussian smearing of 0.2 eV. Each energy had a search for lower electronic states. rev-vdW-DF2's also tested for a magnet, and the other methods have spin only where it found one. Wavenumbers are with the slab held still, so by the reduced mass the stretch of a bond to one of its atoms is too low, by up to about half where that atom is much the lighter. Reactants and products are each at their lowest found, and apart, from runs that aren't among those timed here. For a metal complex that any cycle doses, a whole silane, H2, O2, O3 and N2O, that is only among the forms in which it lands from the gas. Free molecules and solids were relaxed in rev-vdW-DF2 too, in cells and meshes of their own, and each method has one cutoff for them and the slab. Atoms count as bonded within 1.22 times the sum of their covalent radii plus 0.1 Å, and hollows of different stacking aren't told apart.", "search": "The learned potential PET-MAD began 18 scans and 40 guesses with the bonds half made, and refined the lowest. DFT tried 1 of the lowest paths, and a lower one may exist. Moves between sites and conformers are taken to be faster than the step. One calculator jumped between all these structures, which is the likely cause of any warning on its trajectory's energy.", "known_errors": ["Against 15 barriers of small molecules on Ru, Rh, Ir and NiAl, derived from measurements (three are those of functionals that match molecular beams, one of them RPBE), the mean absolute error was 0.41 eV (46% of the mean size) in rev-vdW-DF2, 0.50 (55%) in r²SCAN+rVV10, 0.35 (39%) in optB88-vdW and 0.16 (18%) in RPBE. On average rev-vdW-DF2 put the 7 from the gas 0.56 eV (77%) too low, the 5 splittings on the surface 0.29 eV (31%) too low and the 3 recombinations 0.28 eV (22%) too high. In rev-vdW-DF2, 29 differences between them of over 0.2 eV (0.87 on average) were 58% off, and 86% had the right sign. So rev-vdW-DF2 missed our pass mark (0.2 eV and 25%, with differences under 50% off and 85% right in sign). RPBE met it. Trends between faces are barely tested. No measured case had a halogen, a precursor or a large ligand, or was on Mo or a silicide.", "A random 162 steps were searched again on PET-MAD alone, about three times as hard and from another seed. In rev-vdW-DF2 its top was over 0.1 eV lower (about 14% of a typical barrier) in 24, and that much higher in 11. Only 10 of the lower ones were converged saddles that lead to the products, and those were at most 0.5 eV lower.", "As a test of the program alone, VASP made r²SCAN+rVV10 single points on the same structures for 1099 steps of smaller fragments without spin. Its barriers differed from our DFT code's by a mean 0.004 eV (0.6% of their mean size), and by at most 0.03."], "outcome": "On the lowest proposed path DFT found no saddle, and its start relaxed straight to the products. The top is no stationary point: DFT relaxed it with its reacting coordinates held where PET-MAD's path was highest, and with springs on any other bond within the adsorbate that was about to part. Its distances from the slab were held too, as a first relaxation slid away from that point or was otherwise unsound.", "in_rev-vdW-DF2": {"apart": {"SiH2N(C(CH3)(NCH3))(CH3)*": "N to 2 Ru; C to 1 Ru; N to 1 Ru; Si to 3 Ru; H to 1 Ru", "H*": "H to 3 Ru"}, "along_the_path": {"top": {"eV_against_the_top_on_the_structures_mesh": 0.0, "parting_Si16–H19_Å": 1.5, "bonded": "no bond to the slab"}, "after": {"eV_against_the_top_on_the_structures_mesh": -4.03, "parting_Si16–H19_Å": 2.01, "bonded": "N to 2 Ru; C to 1 Ru; N to 1 Ru; Si to 4 Ru; H to 3 Ru; H to 1 Ru"}}, "at_the_top": {"bonds_to_the_slab_Å": "none, and the nearest contact is 2.05 Å", "own_bonds_Å": {"C1–H2": 1.16, "C1–N5": 1.41, "N5–C6": 1.3, "C6–C7": 1.5, "C6–N11": 1.37, "N11–C12": 1.46, "N11–Si16": 1.79, "Si16–H17": 1.49, "Si16–H18": 1.48, "Si16–H19": 1.5}, "bader_charge_e": 0.05, "bader_charges_e": {"C1": 0.4, "N5": -1.16, "C6": 1.03, "C7": -0.02, "N11": -1.43, "C12": 0.35, "Si16": 2.75}, "work_function_eV": {"clean": 5.2, "with_it": 4.8}, "largest_move_of_a_slab_atom_Å": 0.03, "wavenumbers_cm-1": "12 20 28 32 37 71 107 126 133 142 182 207 227 306 330 335 428 529 531 637 661 684 829 880 931 959 960 987 1026 1062 1100 1106 1143 1231 1269 1314 1327 1376 1401 1410 1436 1440 1447 1460 1572 2110 2175 2231 2352 2772 2906 2916 2961 2978 2998 3030 3041", "structure_Å": "C1 0.00 0.00 3.11; H2 -0.50 0.13 2.08; H3 1.00 -0.42 2.92; H4 0.10 1.03 3.47; N5 -0.85 -0.75 3.96; C6 -0.87 -2.05 3.97; C7 -0.01 -2.99 3.20; H8 0.85 -2.48 2.75; H9 0.36 -3.82 3.81; H10 -0.59 -3.46 2.38; N11 -1.84 -2.54 4.81; C12 -2.08 -3.97 4.98; H13 -2.95 -4.10 5.63; H14 -2.29 -4.46 4.02; H15 -1.23 -4.48 5.45; Si16 -2.72 -1.19 5.57; H17 -1.90 -0.37 6.50; H18 -3.51 -0.38 4.63; H19 -3.70 -1.96 6.42"}}, "notes": ["SiH3N(C(CH3)(NCH3))(CH3)* has no energy, as it relaxed to [CH3][N]1[Si]2[N]([CH3])[C]12[CH3]* + 3 H*."], "doubts": ["Some of these results are doubtful; see the notes after them."], "notes_on_the_results": {"doubts": ["On PET-MAD the molecule broke as it landed in 88 of 112 tries, so it probably also has a faster way to split than this one."]}, "run_times": ["a search for a fragment's poses with the learned potential PET-MAD (75 atoms): 990 s on 16 vCPUs (AMD EPYC).", "a search for a step's saddles with the learned potential PET-MAD (75 atoms): 1,227 s on 16 vCPUs (Intel Xeon).", "rev-vdW-DF2 search for a saddle and its ends in our DFT code, with the learned potential PET-MAD choosing the steps (75 atoms): 1,135 s on 16 vCPUs (AMD EPYC).", "rev-vdW-DF2 relaxation of a slab in our DFT code (56 atoms): 27 s on 16 vCPUs (AMD EPYC).", "rev-vdW-DF2 single point on a slab in our DFT code, with a search for lower electronic states, 3 runs (56 to 75 atoms): 24 to 397 s each on 16 vCPUs (AMD EPYC, Intel Xeon).", "r²SCAN+rVV10 single point on a slab in our DFT code, with a search for lower electronic states, 2 runs (56 to 75 atoms): 128 to 144 s each on 16 vCPUs (AMD EPYC).", "optB88-vdW single point on a slab in our DFT code, with a search for lower electronic states, 2 runs (56 to 75 atoms): 43 to 61 s each on 16 vCPUs (AMD EPYC, Intel Xeon).", "RPBE single point on a slab in our DFT code, with a search for lower electronic states, 2 runs (56 to 75 atoms): 32 to 59 s each on 16 vCPUs (AMD EPYC, Intel Xeon).", "rev-vdW-DF2 relaxation of a held top in our DFT code, with the learned potential PET-MAD choosing the steps (75 atoms): 92 s on 16 vCPUs (AMD EPYC).", "rev-vdW-DF2 force constants of an adsorbate by finite differences in our DFT code, 4 runs (75 atoms): 471 to 1,281 s each on 16 vCPUs (Intel Xeon)."]}